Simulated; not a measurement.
{"step": "cyclo[C(CHCH)CHCHCHCH]* → cyclo[C(CHC)CHCHCHCH]* + H*", "face": "Co(0001)", "about": "Part of a network of reactions for the thermal atomic layer deposition of Co on itself. The slab was cut from the crystal at rev-vdW-DF2's lattice (a = 2.478, c = 4.003 Å), and is 6.0 Å thick, with its lowest 50% of atoms held. It's a magnet in rev-vdW-DF2, with up to 1.7 μB on an atom, and the learned potentials that proposed its structures take no spin. In rev-vdW-DF2's tests of this slab with Cl, CO and an adatom, a finer k-mesh than the energies' moved an energy of adsorption by up to 0.02 eV (1.2%), a wider cell (where the site was the same) by 0.01 eV (0.7%), and more held layers by 0.02 eV (0.9%), where the percentages are of those energies' mean size. r²SCAN+rVV10 makes the clean slab a stronger magnet than rev-vdW-DF2 does (1.80 μB an atom against 1.67), and can stand apart on it: counted from CH₄ and H₂, it puts a C atom 0.67 eV higher, against at most 0.13 on the pure metals without spin.", "method": "Plane-wave PAW DFT in our DFT code. rev-vdW-DF2 made the structures and vibrations, from starts that learned potentials proposed, and r²SCAN+rVV10, optB88-vdW and RPBE are single points on those structures. optB88-vdW is close kin to rev-vdW-DF2, so their agreement shows little, and RPBE has no dispersion, so it binds large fragments too weakly. A star marks what is adsorbed. Each fragment is alone in its cell on a clean face, where a film that grows is crowded and rough. Energies are electronic, with no zero-point energy unless they say so. The slab is Co64, with its lowest 32 atoms held, in a cell of 0.85 nm² by 22.5 Å, with a dipole correction. Its k-mesh is 2×2 shifted for structures and 3×3 shifted for energies, which are extrapolated from a Gaussian smearing of 0.2 eV. Each energy had a search for lower electronic states. rev-vdW-DF2's also tested for a magnet, and the other methods have spin only where it found one. Wavenumbers are with the slab held still, so by the reduced mass the stretch of a bond to one of its atoms is too low, by up to about half where that atom is much the lighter. Reactants and products are each at their lowest found, and apart, from runs that aren't among those timed here. Atoms count as bonded within 1.22 times the sum of their covalent radii plus 0.1 Å, and hollows of different stacking aren't told apart.", "search": "The learned potential PET-MAD began 18 scans and 40 guesses with the bonds half made, and refined the lowest, which it also tried at 24 other places. Another learned potential climbed from 32 copies of the lowest tops. DFT tried 4 of the lowest paths, and a lower one may exist. Moves between sites and conformers are taken to be faster than the step. One calculator jumped between all these structures, which is the likely cause of any warning on its trajectory's energy.", "known_errors": ["Against 15 barriers of small molecules on Ru, Rh, Ir and NiAl, derived from measurements (three are those of functionals that match molecular beams, one of them RPBE), the mean absolute error was 0.41 eV (46% of the mean size) in rev-vdW-DF2, 0.50 (55%) in r²SCAN+rVV10, 0.35 (39%) in optB88-vdW and 0.16 (18%) in RPBE. On average rev-vdW-DF2 put the 7 from the gas 0.56 eV (77%) too low, the 5 splittings on the surface 0.29 eV (31%) too low and the 3 recombinations 0.28 eV (22%) too high. In rev-vdW-DF2, 29 differences between them of over 0.2 eV (0.87 on average) were 58% off, and 86% had the right sign. So rev-vdW-DF2 missed our pass mark (0.2 eV and 25%, with differences under 50% off and 85% right in sign). RPBE met it. Trends between faces are barely tested. No measured case had a halogen, a precursor or a large ligand, or was on Mo or a silicide.", "A random 162 steps were searched again on PET-MAD alone, about three times as hard and from another seed. In rev-vdW-DF2 its top was over 0.1 eV lower (about 14% of a typical barrier) in 24, and that much higher in 11. Only 10 of the lower ones were converged saddles that lead to the products, and those were at most 0.5 eV lower.", "As a test of the program alone, VASP made r²SCAN+rVV10 single points on the same structures for 1099 steps of smaller fragments without spin. Its barriers differed from our DFT code's by a mean 0.004 eV (0.6% of their mean size), and by at most 0.03."], "outcome": "The top is a saddle that was converged on DFT's forces, with a negative curvature along its mode. DFT relaxations from its two sides gave the structures before and after it. Those could stop at 0.05 eV/Å, so either may be a shelf and no true minimum.", "top_above_the_reactants_eV": {"rev-vdW-DF2": 0.47, "r²SCAN+rVV10": 0.62, "optB88-vdW": 0.51, "RPBE": 0.56, "range": "0.15 eV, 28% of their mean size (0.15 eV without RPBE)"}, "reaction_energy_eV": {"rev-vdW-DF2": -0.05, "r²SCAN+rVV10": 0.07, "optB88-vdW": -0.02, "RPBE": 0.03, "range": "0.12 eV, of values near zero (0.12 eV without RPBE)", "signs": "differ"}, "rates": {"about": "By transition-state theory, at kT/h over the highest in free energy of the top and the two sides, with no tunnelling, diffusion or count of equivalent paths. Where two fragments meet, a constant is per site, and is to be multiplied by both coverages. The adsorbate's atoms vibrate harmonically on a rigid slab, with imaginary modes and those under 50 cm⁻¹ raised to that, which understates the entropy of what is loosely bound.", "°C": [200, 300, 400], "forward": {"rev-vdW-DF2_zero_point_change_to_the_top_eV": -0.12, "rev-vdW-DF2_prefactor_over_the_top_at_300_°C_per_s": "9.6e+12", "log10_rate_constant_per_s": {"rev-vdW-DF2": [9.2, 9.9, 10.4], "r²SCAN+rVV10": [7.5, 8.6, 9.3], "optB88-vdW": [8.8, 9.6, 10.1], "RPBE": [8.2, 9.1, 9.7], "range": [1.7, 1.3, 1.1], "range_without_RPBE": [1.7, 1.3, 1.1]}}, "backward": {"rev-vdW-DF2_zero_point_change_to_the_top_eV": -0.03, "rev-vdW-DF2_prefactor_over_the_top_at_300_°C_per_s": "1.3e+13", "log10_rate_constant_per_s": {"rev-vdW-DF2": [7.9, 8.8, 9.5], "r²SCAN+rVV10": [7.5, 8.5, 9.2], "optB88-vdW": [7.7, 8.7, 9.4], "RPBE": [7.7, 8.7, 9.4], "range": [0.4, 0.3, 0.3], "range_without_RPBE": [0.4, 0.3, 0.3]}}}, "in_rev-vdW-DF2": {"apart": {"cyclo[C(CHCH)CHCHCHCH]*": "C to 3 Co; C to 1 Co (×6)", "cyclo[C(CHC)CHCHCHCH]*": "C to 3 Co; C to 1 Co (×5)", "H*": "H to 3 Co"}, "along_the_path": {"before": {"eV_against_the_top_on_the_structures_mesh": -0.44, "parting_C1–H2_Å": 1.14, "bonded": "C to 3 Co; C to 1 Co (×6)"}, "top": {"eV_against_the_top_on_the_structures_mesh": 0.0, "parting_C1–H2_Å": 1.67, "bonded": "C to 3 Co; H to 1 Co; C to 1 Co (×5)"}, "after": {"eV_against_the_top_on_the_structures_mesh": -0.54, "parting_C1–H2_Å": 2.89, "bonded": "C to 3 Co; H to 3 Co; C to 1 Co (×5)"}}, "at_the_top": {"bonds_to_the_slab_Å": {"C1–Co(s)": [1.85, 1.88, 1.95], "H2–Co(s)": [1.52], "C3–Co(s)": [2.07], "C6–Co(s)": [2.02], "C8–Co(s)": [2.1], "C10–Co(s)": [2.3], "C12–Co(s)": [2.03]}, "own_bonds_Å": {"C1–C3": 1.42, "C3–C5": 1.45, "C5–C6": 1.46, "C6–C8": 1.47, "C8–C10": 1.45, "C5–C12": 1.46, "C10–C12": 1.45}, "bader_charge_e": -0.99, "bader_charges_e": {"C1": -0.46, "C3": -0.09, "C5": -0.08, "C6": -0.14, "C8": -0.14, "C10": -0.15, "C12": -0.14}, "work_function_eV": {"clean": 5.21, "with_it": 4.17}, "d_band_centre_of_the_bonded_atoms_when_clean_eV": -1.39, "moment_of_the_cell_μB": {"clean": 106.89, "with_it": 103.33}, "largest_move_of_a_slab_atom_Å": 0.11, "wavenumbers_cm-1": "747i 73 127 175 222 300 345 354 414 437 508 561 572 593 686 716 729 750 764 788 853 879 949 964 1013 1122 1165 1183 1255 1272 1294 1332 1374 1825 3017 3062 3071 3079 3083", "structure_Å": "C1 0.00 0.00 1.25; H2 0.03 1.63 1.61; C3 0.99 -0.63 2.05; H4 1.69 -0.04 2.66; C5 1.14 -2.07 2.02; C6 0.09 -3.09 2.02; H7 -0.88 -2.90 2.47; C8 0.75 -4.40 2.04; H9 0.28 -5.27 2.51; C10 2.18 -4.19 2.04; H11 2.90 -4.92 2.41; C12 2.43 -2.76 2.09; H13 3.33 -2.31 2.52; Co(s) -1.25 -0.72 0.04; Co(s) 1.33 -0.72 0.01; Co(s) 0.04 1.45 0.10; Co(s) -0.01 -2.88 0.01; Co(s) 1.28 -5.01 0.10; Co(s) 2.58 -2.88 0.07"}}, "doubts": ["Some of these results are doubtful; see the notes after them."], "notes_on_the_results": {"doubts": ["cyclo[C(CHC)CHCHCHCH]* changes the cell's moment by -3.5 μB in rev-vdW-DF2, but by -1.3 in r²SCAN+rVV10, so their magnetic states may differ.", "The top changes the cell's moment by -3.6 μB in rev-vdW-DF2, but by -1.4 in r²SCAN+rVV10, so their magnetic states may differ."]}, "run_times": ["a search for a fragment's poses with the learned potential PET-MAD (77 atoms): 615 s on 16 vCPUs (AMD EPYC).", "a search for a step's saddles with the learned potential PET-MAD (77 atoms): 839 s on 16 vCPUs (Intel Xeon).", "rev-vdW-DF2 search for a saddle and its ends in our DFT code, with the learned potential PET-MAD choosing the steps, 2 runs (77 atoms): 708 to 1,155 s each on 16 vCPUs (AMD EPYC).", "rev-vdW-DF2 relaxation of a slab in our DFT code (64 atoms): 82 s on 16 vCPUs (Intel Xeon).", "rev-vdW-DF2 single point on a slab in our DFT code, with a search for lower electronic states, 3 runs (64 to 77 atoms): 138 to 294 s each on 16 vCPUs (AMD EPYC, Intel Xeon).", "r²SCAN+rVV10 single point on a slab in our DFT code, with a search for lower electronic states, 2 runs (64 to 77 atoms): 241 to 1,145 s each on 16 vCPUs (AMD EPYC, Intel Xeon).", "optB88-vdW single point on a slab in our DFT code, with a search for lower electronic states, 2 runs (64 to 77 atoms): 277 to 450 s each on 16 vCPUs (Intel Xeon).", "RPBE single point on a slab in our DFT code, with a search for lower electronic states, 2 runs (64 to 77 atoms): 110 to 124 s each on 16 vCPUs (AMD EPYC).", "searches for saddles and their ends with a learned potential, and not DFT (77 atoms): 16 s on one shared H100.", "rev-vdW-DF2 force constants of an adsorbate by finite differences in our DFT code, 3 runs (77 atoms): 515 to 810 s each on 16 vCPUs (AMD EPYC, Intel Xeon)."]}